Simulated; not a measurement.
{"material": "amorphous Ge₃₇Te₃₀S₁₉Se₁₄", "nominal_atomic_percent": {"Ge": 37.0, "S": 19.0, "Se": 14.0, "Te": 30.0}, "how_its_cells_were_made": "A learned potential (a NEP) cooled 6 melts of about 100 atoms (starting temperature 1200 K) at 0.7 K/ps, under 0.3 GPa, and another, PET-MAD, annealed them. VASP, in r²SCAN+rVV10 without spin, then relaxed each glass's atoms and volume at 0 K. The melts were cooled under a load, which was chosen to bring six trial glasses near their measured densities. So fast a quench leaves more disorder than a real glass has, and the composition may really crystallise or unmix.", "cell": "Number 5 of 6. One cell's values scatter about the glass's.", "atoms_in_the_cell": {"Ge": 37, "S": 19, "Se": 14, "Te": 30}, "structure": {"method": "A learned potential's quench, last relaxed in r²SCAN+rVV10 by our DFT code.", "cubic_cell_side_angstrom": 14.439, "positions_angstrom": {"Ge": [[2.1, 5.16, 9.33], [3.72, 7.15, 11.65], [8.88, 12.68, 9.15], [1.37, 12.3, 7.82], [13.52, 14.37, 0.05], [0.29, 10.8, 6.11], [6.38, 13.23, 4.21], [4.65, 13.99, 6.58], [11.21, 11.23, 6.94], [6.71, 10.47, 10.77], [10.73, 12.25, 1.23], [12.59, 4.22, 6.19], [5.68, 0.72, 1.51], [3.7, 2.03, 2.19], [5.89, 5.31, 1.75], [13.3, 2.49, 12.6], [0.95, 7.8, 4.22], [10.9, 0.6, 7.63], [3.07, 1.81, 9.13], [11.53, 4.29, 12.48], [9.25, 12.03, 12.95], [6.33, 7.24, 8.68], [12.91, 2.91, 9.38], [6.13, 2.97, 13.31], [1.62, 4.45, 3.74], [7.01, 7.69, 4.75], [5.71, 4.78, 9.1], [9.19, 5.26, 0.16], [13.19, 5.33, 2.18], [8.88, 10.86, 4.2], [3.97, 12.68, 10.15], [13.83, 6.77, 10.43], [1.67, 8.79, 1.97], [7.48, 3.99, 3.13], [0.53, 8.26, 13.04], [2.4, 12.87, 0.63], [8.67, 4.14, 6.56]], "S": [[10.88, 11.68, 9.14], [13.76, 2.55, 7.4], [14.23, 8.68, 0.69], [7.19, 11.2, 8.75], [8.61, 13.08, 4.1], [13.4, 8.72, 11.47], [5.42, 13.04, 2.19], [5.29, 12.01, 5.75], [1.9, 6.04, 5.27], [8.69, 14.18, 7.58], [1.82, 9.2, 5.79], [5.19, 11.76, 11.81], [3.53, 3.27, 4.05], [0.19, 12.47, 14.35], [9.32, 10.19, 6.3], [3.22, 7.17, 9.44], [6.81, 4.27, 5.25], [5.91, 8.34, 10.68], [0.17, 2.67, 10.77]], "Se": [[7.08, 6.39, 14.42], [8.45, 9.92, 12.24], [5.38, 0.62, 13.6], [2.13, 13.86, 11.13], [6.82, 9.93, 3.59], [10.93, 1.8, 9.96], [1.24, 5.5, 1.69], [3.32, 11.1, 8.54], [12.95, 9.63, 7.17], [8.46, 12.69, 0.64], [11.52, 11.58, 13.49], [12.25, 0.35, 12.52], [5.9, 0.95, 5.13], [5.47, 8.17, 6.73]], "Te": [[8.89, 7.37, 9.07], [13.8, 3.15, 3.95], [9.74, 6.55, 6.62], [14.24, 12.03, 3.89], [0.05, 12.89, 9.98], [0.12, 6.5, 7.98], [8.56, 13.92, 11.38], [1.82, 0.32, 2.57], [2.1, 0.15, 6.67], [12.0, 13.2, 5.54], [8.02, 1.65, 2.17], [5.4, 0.22, 9.05], [4.49, 3.6, 11.16], [4.69, 7.04, 3.22], [2.38, 11.17, 2.84], [3.91, 8.37, 0.64], [9.8, 5.02, 2.71], [11.7, 5.22, 10.01], [3.86, 3.98, 7.43], [10.36, 2.44, 5.56], [7.82, 3.31, 8.87], [10.9, 10.17, 2.74], [9.29, 3.13, 13.07], [4.03, 4.0, 0.36], [2.65, 9.64, 12.61], [11.17, 6.63, 13.65], [11.9, 14.41, 2.09], [0.43, 2.15, 0.18], [12.87, 7.26, 4.11], [0.96, 5.75, 12.32]]}}, "density": {"method": "The volume that VASP's r²SCAN+rVV10 gave after the learned potential's quench.", "known_error": "It was about 4% under the measured density in 32 chalcogenide glasses and films.", "g_per_cm3": 4.54}, "thermal_conductivity": {"method": "Calculated by the harmonic theory of Allen and Feldman, in r²SCAN+rVV10 without spin, by our plane-wave PAW DFT code. That relaxed the cell's atoms again at its volume, to 0.003 eV/Å, and found its force constants by perturbation theory, at 300 eV and Γ. They were interpolated to 4×4×4 wavevectors, with the long-ranged forces of the Born charges. A mode's diffusivity sums its couplings to the others by the heat flux, and we gave that sum's delta function a Gaussian's standard deviation of 0.43 meV, which is four spacings of the lower half of the modes. The modes have Bose–Einstein statistics, and the structure is frozen at every temperature. Anharmonicity, the long free paths of sound waves, any electrons' heat and a film's interfaces are left out.", "known_error": "It usually reads low, and it failed its check on changes. For about 35 chalcogenide glasses and films at room temperature, it gave a median of about 0.75 of the measured value, and 0.6 to 1.15 for eight in ten. Most bulk selenides read about 0.7, as did Ge₂Sb₂Te₅, the best-measured film, while one laboratory's films and two Te-rich glasses mostly read high. It followed the changes among bulk Ge–Ga–Se glasses, but among like tellurides it did worse than assuming none. Other temperatures are unchecked, and many such glasses soften or crystallise below 600 K.", "at_300_k_w_per_m_k": 0.142, "along_x_y_and_z_at_300_k_w_per_m_k": [0.14, 0.132, 0.154], "by_temperature_w_per_m_k": {"100 K": 0.128, "150 K": 0.136, "200 K": 0.139, "250 K": 0.141, "300 K": 0.142, "400 K": 0.143, "500 K": 0.144, "600 K": 0.144}}, "dielectric_response": {"method": "Perturbation theory in r²SCAN+rVV10 by our DFT code, on one shifted k-point, with the ions' part from the harmonic modes at Γ. One soft mode can dominate that part in a cell.", "known_error": "These weren't checked against measurements, and defect levels in a quenched cell's gap can inflate them. In 99 chalcogenide cells the electronic constant was a median 6% above that of a method in VASP, and the static one 9%. In this cell, the program warned that the k-points may be too few for this response.", "electronic_dielectric_constant": 9.86, "static_dielectric_constant": 15.8, "mean_born_charges_e": {"Ge": 2.27, "S": -1.89, "Se": -1.52, "Te": -0.89}}, "run_times": ["r²SCAN+rVV10 relaxation, perturbation theory with a field and Allen–Feldman sums in our DFT code (100 atoms): 1,060 s on 16 vCPUs (AMD EPYC)."]}